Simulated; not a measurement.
{"formula": "RbK2TcO4", "space_group": "I-42m", "property": "spin–orbit splittings at the band edges", "method": {"name": "r²SCAN with spin–orbit coupling", "program": "dft", "known_error": "In our tests on 11 semiconductors with no atom heavier than tellurium, r²SCAN's split-off energies were typically 5% under the measured ones (in Carrier and Wei, arXiv:cond-mat/0403409), while its gaps are usually too narrow, and its spin splittings have had only one test against measurement (Sakano et al., arXiv:1205.3005)."}, "notes": ["The bands, and so the gap, were made self-consistent with spin–orbit coupling, with no atom moved.", "Coordinates of k are in the reciprocal axes of the conventional cell."], "caution": "Some of these results are doubtful; see the notes after them.", "structure": {"cell": {"a": 6.339, "c": 7.641}, "sites": [["Rb", "2a", 0, 0, 0], ["K", "4d", 0, 0.5, 0.25], ["Tc", "2b", 0, 0, 0.5], ["O", "8i", 0.1903, 0.1903, 0.4208]], "relaxed_in": "r²SCAN", "starting_structure": "a calculated one from the Alexandria database"}, "values": {"r²SCAN_gap_without_the_coupling_eV": 0.93, "r²SCAN_gap_with_the_coupling_eV": 0.93, "valence_top_at": "near k = (0.08, 0.08, 0)", "conduction_bottom_at": "zone-boundary point k = (0, 0, 1)", "valence_spin_splitting_meV": 13, "valence_spin_splitting_coefficient_α_eV_Å": 0.06, "conduction_spin_splitting_meV": 0, "conduction_spin_splitting_coefficient_α_eV_Å": "under 0.05"}, "ground_state": {"method": "r²SCAN", "program": "dft", "energy_above_hull_meV_per_atom": 10, "magnetic_order": "none"}, "notes_on_the_results": {"notes": ["r²SCAN's gap with the coupling, 0.93 eV, is well under HSE06's with spin–orbit coupling, 2.08, which can make the spin splittings many times too large.", "Without the coupling, neither edge is a threefold level that lies clear of the other bands, so no split-off energy is given.", "Spins at the valence edge: the band's two branches lie 13 meV apart. The edge lies 0.117 Å⁻¹ from Γ, where time reversal makes them meet, and 4.0 meV higher than the band there. Near Γ they part by 2αk, with a linear coefficient α of 0.06 eV Å across [0 0 1] and next to nothing along it. The spins turn the opposite way to k as k goes round the point, in Dresselhaus's pattern. Their component along any one axis makes up at most 50% of their squared length, with each direction of k weighted by its splitting squared. Rashba's pattern makes up 0% of the spins' squared length, with the same weights.", "Spins at the conduction edge: the band's two branches lie within 1 meV of each other. Near the zone-boundary point k = (0, 0, 1) they have no splitting that is linear in k, or one with a coefficient under 0.05 eV Å. The fit gives about 0.040, which is too small to be resolved here.", "The remaining notes are on the crystal's structure and ground state.", "At its size, the gap in r²SCAN is typically 20 to 40% too narrow, by our tests, and can be under half the real one."]}, "run_times": {"this_property": ["r²SCAN+SOC single point with band energies (8 atoms, 5×5×5 k-mesh, with a search for the band edges over many further k-points): 14 s on 16 vCPUs (Intel Xeon)."]}}